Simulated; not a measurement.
{"formula": "Bi2Fe4O9", "space_group": "Pbam", "property": "a calculation that gave no result", "of": {"calculation": "a core-hole calculation", "settings": {"element": "Fe", "functional": "r2scan+u"}}, "method": {"name": "a core-hole calculation in r²SCAN+U, for the crystal as relaxed in r²SCAN+U (U = 2.5 eV on Fe)", "program": "dft"}, "notes": ["The remaining notes are on the crystal's structure and ground state.", "A non-collinear magnetic order, of which none was calculated, may be lower.", "In our tests on oxides, the gap in r²SCAN with a U missed measured ones by 0.5 eV on average, and was about as often too wide as too narrow.", "r²SCAN+U can choose the wrong magnetic order, or give one to a crystal that really has none."], "caution": "The crystal's structure or ground state is in some doubt; see the notes after the results.", "structure": {"cell": {"a": 8.036, "b": 8.462, "c": 6.036}, "sites": [["Bi", "4g", 0.1796, 0.3245, 0], ["Fe", "4e", 0, 0, 0.2592], ["Fe", "4h", 0.1474, 0.6638, 0.5], ["O", "2d", 0, 0.5, 0.5], ["O", "4g", 0.1503, 0.0692, 0], ["O", "4h", 0.134, 0.0931, 0.5], ["O", "8i", 0.1304, 0.7938, 0.2415]], "relaxed_in": "r²SCAN+U (U = 2.5 eV on Fe)", "starting_structure": "a measured one from the Crystallography Open Database"}, "ground_state": {"method": "r²SCAN+U", "program": "dft", "energy_above_hull_meV_per_atom": 0, "magnetic_order": "antiferromagnetic"}, "notes_on_the_results": {"notes": ["The electrons did not reach self-consistency.", "The remaining notes are on the crystal's structure and ground state.", "In its magnetic order, a distortion shifts atoms by up to 0.01 Å, which is averaged out in the structure that is given."]}, "run_times": {"this_calculation": ["r²SCAN+U single point (60 atoms, 6 k-points, spin-polarised): 53 s on 4 vCPUs (AMD EPYC).", "PBEsol+U DFPT permittivity and Born charges with their ground state (60 atoms, 24 k-points, 96-point k-mesh for the field's response in a reduced basis, spin-polarised): 29 min on 32 vCPUs (AMD EPYC).", "pydefect, image-charge correction: 2 s on 4 vCPUs (AMD EPYC).", "r²SCAN+U ΔSCF core-level binding energy from a ground state and a core-hole run, with its SCF unconverged (60 atoms, 6 k-points, spin-polarised): 4.5 min on 16 vCPUs (AMD EPYC).", "Together these used 17 vCPU-hours."]}}